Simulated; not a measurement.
{"formula": "SrCaAg2", "space_group": "P4/mmm", "property": "orbital make-up of the electronic states", "method": {"name": "r²SCAN, with Löwdin's projections of the states", "program": "our DFT code", "known_error": "In our tests on 61 crystals, our DFT code and VASP agreed within 0.05 eV on a centre and 1 point on a share nine times in ten, but another choice of orbitals often changes a share by 10 to 60% of itself, and typically moves a centre by 0.1 eV, or by 0.3 for an early metal's d and 0.7 for a metal's p."}, "notes": ["Our DFT code projects the states on free atoms' orbitals, made orthogonal by Löwdin's method, and our own script averages over energy, so counts and shares are approximate.", "A shell's centre is the mean energy of the middle 80% of its filled states, over all its element's atoms, and its marks are the means around their 10% and 90% points. Its count includes its share of the bonds, so a formally empty shell has one too.", "Energies are from the Fermi level, and states are counted down to −12 eV. A shell may have gaps between its marks, so its centre is a mean and needn't be a level. Weight in a distant band can pull a mark far out, and the centre too.", "Densities of states are of both spins, and are converged to about 5%, except beside narrow peaks and in dips. Those at the Fermi level are averaged over about 0.1 eV, so beside a steep edge they take in its tail.", "The rest of the states lies in shells that aren't named, such as most elements' outer s, or in no orbital, as between the atoms. Most metals' empty p shells aren't projected on, so their neighbours' counts and shares take in part of that weight.", "The empty d shells of Sr and Ca are projected on for the shares, and not for the counts.", "The d shells of Sr and Ca are wide enough to take in part of the neighbours' states, so their weight at the Fermi level can be too high."], "values": {"filled_shells": {"Ag 4d": {"electrons_per_atom": 9.9, "centre_eV": -5.02, "lower_mark_eV": -5.3, "upper_mark_eV": -4.7}}, "states_at_the_fermi_level_per_eV_per_atom": 0.77, "mean_states_per_eV_per_atom_in_ranges_from_the_fermi_level": {"−1.5 to 0 eV": 0.34, "−0.3 to 0 eV": 0.64, "0 to 0.3 eV": 0.83, "0 to 1.5 eV": 0.65}, "shares_at_the_fermi_level_percent": {"Sr 4d": 36, "Ca 3d": 25, "Ag 4d": 2, "the rest": 38}, "states_at_the_fermi_level_per_eV_per_atom_of_its_element": {"Sr 4d": 1.09, "Ca 3d": 0.76, "Ag 4d": 0.033}}, "structure": {"cell": {"a": 3.815, "c": 7.501}, "sites": [["Sr", "1a", 0, 0, 0], ["Ca", "1b", 0, 0, 0.5], ["Ag", "2h", 0.5, 0.5, 0.2802]], "relaxed_in": "r²SCAN", "starting_structure": "a calculated one from the Alexandria database"}, "ground_state": {"method": "r²SCAN", "program": "our DFT code", "energy_above_hull_meV_per_atom": 45, "magnetic_order": "none"}, "notes_on_the_results": {"notes": ["Within 1.5 eV of the Fermi level the density of states, per eV and atom and averaged over about 0.1 eV, is highest (0.85) at +0.15 eV. Within 1.5 eV of the Fermi level it is lowest (0.21) at −1.10 eV.", "The remaining notes are on the crystal's structure and ground state.", "Another structure of this formula, one from Alexandria in space group Amm2, lies 33 meV per atom below the crystal."]}, "run_times": {"this_property": ["Our DFT code, r²SCAN single point with density of states, 2 runs (4 atoms, 405 k-points, 2,601-point k-mesh for the density of states): 18 to 43 s each on 4 vCPUs.", "Of these, the runs added for the analysis of the shells (methods run: r²SCAN) used 72 vCPU-seconds.", "Of these, the runs added for the analysis of the Fermi level (methods run: r²SCAN) used 2.9 vCPU-minutes.", "A calculation may also rest on runs that weren't added for it."]}}